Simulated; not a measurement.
{"formula": "LiP7", "space_group": "I4_1/acd", "property": "relaxed structure and formation energy", "method": {"name": "r²SCAN", "program": "dft", "known_error": "On compounds other than oxides and halides in our tests, it missed measured formation enthalpies by 0.06 eV per atom and volumes by 1.6% on average. Its competing phases and elements may have used any of our builds. Put on one zero, their energies agreed within 0.13 meV per atom in nine of ten, but about one magnetic run in fifty ended in another state."}, "notes": ["A learned potential took the relaxation's first steps, and DFT finished it. No distortion of lower symmetry was looked for, except any that an order of spins or orbitals brings, so the crystal may be unstable against one.", "The hull is built from a list of measured and predicted phases of these elements, in the same method. Most of those were relaxed by a learned potential and then loosely by DFT, which in a few left the potential's cell as it was.", "A label such as P1 counts that element's sites, in the structure's order.", "The formation energy is relative to bcc Li and black P (measured enthalpies usually start from red P or else from white P, which lies higher).", "The gap in r²SCAN is typically 20 to 30% too narrow, by our tests."], "values": {"formation_energy_eV_per_atom": -0.205, "energy_above_hull_meV_per_atom": 0, "cohesive_energy_eV_per_atom": 3.36, "band_gap_eV": 1.9, "gap_is_direct": false, "least_direct_gap_eV": 1.92, "density_g_per_cm3": 2.17, "volume_Å3_per_atom": 21.42, "magnetic_order": "none", "dimensions_of_bonding": 3, "is_polar": false, "nearest_neighbours_Å": {"P–P": 2.2, "Li–P": 2.67}, "neighbours": {"Li": "6 P (2 at 2.67, 2 at 2.76 and 2 at 2.97 Å)", "P1": "2 P at 2.20 Å (104° apart) and 2 Li at 2.76 Å", "P2": "3 P (2 at 2.20 and 1 at 2.21 Å)", "P3": "3 P (1 at 2.21, 1 at 2.22 and 1 at 2.28 Å) and 1 Li at 2.97 Å", "P4": "3 P (1 at 2.20, 1 at 2.21 and 1 at 2.22 Å) and 1 Li at 2.67 Å"}, "lowest_mixture_of_other_formulas": [{"formula": "LiP10", "space_group": "P-1", "share_of_atoms": 0.724, "formation_energy_eV_per_atom": -0.154, "structure_is_by_analogy": true}, {"formula": "Li3P11", "space_group": "Cm", "share_of_atoms": 0.276, "formation_energy_eV_per_atom": -0.334, "structure_is_from": "OQMD"}], "energy_above_that_mixture_meV_per_atom": -1}, "structure": {"origin_choice": 2, "cell": {"a": 13.606, "c": 14.808}, "sites": [["Li", "16f", 0.1317, 0.3817, 0.125], ["P", "16e", 0.4608, 0, 0.25], ["P", "32g", 0.0603, 0.0629, 0.3516], ["P", "32g", 0.0772, 0.0791, 0.0779], ["P", "32g", 0.1783, 0.0454, 0.9648]], "relaxed_in": "r²SCAN", "before_relaxation": {"source": "a calculated one from the Materials Project", "space_group": "I4_1/acd", "origin_choice": 2, "cell": {"a": 13.558, "c": 14.769}, "sites": [["Li", "16f", 0.1316, 0.3816, 0.125], ["P", "16e", 0.4602, 0, 0.25], ["P", "32g", 0.0597, 0.0626, 0.3518], ["P", "32g", 0.0769, 0.0795, 0.0778], ["P", "32g", 0.1783, 0.046, 0.9646]]}}, "notes_on_the_results": {"notes": ["Through its 6 P, Li shares corners with 2 Li (Li–P–Li 126°).", "Learned potentials relaxed some other structures of this formula and put them higher, and DFT didn't calculate them. The nearest are in space groups Pca2_1 and Pbcm, and are estimated to lie about 100 and 130 meV per atom higher.", "The relaxed crystal is itself among the listed phases, one from the Materials Project, and the Materials Project or the COD lists a sample in its space group.", "No moments survive from a start with parallel spins.", "The band gap is indirect, from a point near k = (0.29, 0.26, 0) to a point near k = (0.11, 0, 0.53). At their nearest, the two edges' k-points lie 0.27 Å⁻¹ apart. The least direct gap lies at a point near k = (0.37, 0.18, 0). Here k is in the reciprocal axes of the conventional cell."]}, "run_times": {"relaxation_and_ground_state": ["The learned potential PET-MAD, first guess at the structure, which DFT may not use (64 atoms): 13 s on 4 vCPUs (Intel Xeon).", "r²SCAN single point, 2 runs (64 atoms): 12 s (2×2×2 k-mesh, spin-polarised) and 13 s (3×3×3 k-mesh) on 16 vCPUs (AMD EPYC).", "r²SCAN relaxation (64 atoms, 2×2×2 k-mesh, 6 steps): 15 s on 16 vCPUs (AMD EPYC).", "r²SCAN single point with band energies, 3 runs (64 atoms, 2×2×2 k-mesh): from 29 s to 38 s (both of those: bands at 30 k-points) on 16 vCPUs (AMD EPYC), summing to 98 s.", "Together these used 38 vCPU-minutes."]}}